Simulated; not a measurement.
{"formula": "LiNbAs2O7", "space_group": "P1", "property": "point defect", "of": {"defect": "Nb vacancy"}, "method": {"name": "r²SCAN supercell at one k-point, searched from several starting structures in PBEsol, corrected for its size, and set against HSE06's band edges", "program": "VASP 6.6.1, with our DFT code for the band edges and the permittivity, and pydefect 0.10.1 for the correction"}, "notes": ["Charges from +3 to −3 were calculated, in a supercell of 66 atoms whose images lie 10.1 Å apart. There, at one mean-value k-point, away from Γ, VASP relaxed 17 defect structures with PBEsol, and then, with r²SCAN, the best at each charge that the defect held. A relaxation stops, often at its first step in the second functional, once it is predicted to gain under 4 meV more in the first or 8 meV in the second, and that gain is counted. One that runs out of steps may have up to 50 meV left. The size correction (after Kumagai and Oba) uses a static permittivity of 9.3 to 15.9 by axis.", "Only the nearest neighbours are listed, so longer bonds may be left out.", "The remaining notes are on the crystal's structure and ground state.", "In a wide-gap oxide of Ti, V, Nb, Ta, Mo or W, the gap in r²SCAN is typically 0 to 15% below the measured edge of absorption, by our tests."], "caution": "Some of these results are doubtful; see the notes after them.", "values": {"stable_charges": null, "transition_levels": null}, "structure": {"cell": {"a": 5.055, "b": 5.184, "c": 6.157, "alpha": 109.6, "beta": 100.72, "gamma": 98.46}, "sites": [["Li", "1a", 0, 0, 0], ["Nb", "1a", 0.6222, 0.1454, 0.419], ["As", "1a", 0.1133, 0.7412, 0.5537], ["As", "1a", 0.466, 0.5383, 0.96], ["O", "1a", 0.2137, 0.705, 0.8228], ["O", "1a", 0.3211, 0.1767, 0.2532], ["O", "1a", 0.3975, 0.8043, 0.4601], ["O", "1a", 0.6309, 0.4143, 0.732], ["O", "1a", 0.7106, 0.8586, 0.133], ["O", "1a", 0.8906, 0.4387, 0.3637], ["O", "1a", 0.9639, 0.0148, 0.636]], "relaxed_in": "r²SCAN", "starting_structure": "a calculated one from the Alexandria database"}, "ground_state": {"method": "r²SCAN", "program": "our DFT code", "energy_above_hull_meV_per_atom": 50, "magnetic_order": "none"}, "notes_on_the_results": {"notes": ["The band edges are HSE06's, by our DFT code, 4.3 eV apart. Aligned by the mean electrostatic potential, HSE06's valence-band top lies 0.52 eV below r²SCAN's, and its conduction-band bottom 0.46 eV above r²SCAN's, whose gap is 3.31 eV with the supercell's settings. Unless it is said below, a deep level stays put while those edges move, so its depth changes by that edge's shift.", "The defect's levels aren't settled, since at a charge of +3, +1, 0 and −1 the whole cell rearranged. Started from the same rearrangement, the perfect supercell gains nothing that matters in PBEsol, so the rearrangement is the defect's own, and reaches too far for this cell.", "The study goes on without counting those runs of the defect, so none of the numbers below is settled. That leaves no calculated state at a charge of +3 and +1, though one there may be stable. It may lie far lower, so any formation energy below may be far too high, and any charge beyond those that were calculated is a guess. As the Fermi level rises through the gap, the defect's charge goes from 0 to −2, then −3. (0/−2) isn't settled: at a charge of −1, a state that holds its hole may be missing. (−2/−3) lies 2.24 eV above the valence-band top and 2.04 eV below the conduction-band bottom.", "At a charge of −1, one O atom nearby moves 1.4 Å, and then has 2 O at 1.43 to 1.50 Å. At a charge of −2, with one unpaired electron and 69% of the atoms' spin on one O and one As, one O atom nearby moves 1.6 Å away from the site, and then has 1 As at 1.63 Å and 1 Li at 1.88 Å, while 2 other O atoms move 1.1 to 1.2 Å. At a charge of −3, one O atom nearby moves 1.6 Å away from the site, and then has 1 As at 1.63 Å and 1 Li at 1.90 Å, while one other O atom moves 1.0 Å. At a charge of 0 the defect has the trapped hole. 32% of its orbital is on one As, with 49% in all on three O nearby. The As's 3 bonds to O, of 1.65 to 2.04 Å, shorten by between 0.00 and 0.19 Å. At one O, the angle between its two bonds closes from 147° to 138°. Farther out, one Li at 3.58 Å moves most, by 0.38 Å.", "Formation energy, not settled: 3.75 eV with the Fermi level in mid-gap (6.57 eV at the valence-band top and −2.58 eV at the conduction-band bottom), under the conditions of growth that favour the defect most, with a chemical potential, counted from the element at 0 K, of −6.54 eV for Nb, in equilibrium with solid As₂O₃ from the Materials Project, solid NbO(AsO₄) from OQMD and solid Nb₉O₂₁(AsO₄) from the Materials Project. Where the energy is below zero, the defect would form until it had moved the Fermi level. These energies put the crystal 50 meV per atom above its competing phases of other formulas, so it is taken as level with them, which narrows the chemical potentials' range or fixes them.", "At a charge of −3 the defect can capture a hole from the valence-band top, which frees 2.24 eV. Its luminescence isn't settled, since its levels aren't, so these numbers are only for information. The atoms then move, by 7.7 amu^½ Å in mass-weighted distance, and give 1.05 eV to phonons, so the emission peaks at 1.20 eV. Of that relaxation, 0.20 eV is the correction for the cell's size, mostly for the ions' polarisation beyond it. The motion and its forces are only those within the cell. By the forces that set off that motion, the phonons' mean energy is 36 meV, and so the Huang–Rhys factor is 30. That makes the band 0.45 eV wide at half its height in the cold, and 0.59 eV at 300 K. The two states' parabolas cross 0.34 eV up, which is the classical barrier to capture without light. Any error in HSE06's gap passes into these energies.", "At a charge of +3, +1, 0, −1 and −3 at least one starting structure didn't settle, or rearranged the whole cell, and is left out. Not every starting structure settled in the search for a distortion that traps a hole at a charge of −1, so a lower state at a charge of 0 may have been missed.", "These further numbers aren't settled. States at a charge of +3, +1, 0 and −1 aren't counted, since the whole cell rearranged. If they are counted, then by r²SCAN's own states, at +3, +1, 0, −1, −2 and −3, without the trapped one, (+3/+1) lies 0.25 eV above the valence-band top, (+1/−1) lies 1.88 eV above the valence-band top, (−1/−3) lies 1.95 eV below the conduction-band bottom, the metastable (−1/−2) lies 1.86 eV below the conduction-band bottom and the uncounted state at a charge of 0 misses being stable by 2.82 eV. The formation energy in mid-gap is then 3.47 eV, under the conditions of growth that favour the defect most. At a charge of 0 the search for a trapped hole found one that is bound by 2.09 eV, but its level reached the gap's other edge, where this method can't follow it. The distortion that traps the hole costs 1.71 eV, so that its light would peak at 0.48 eV."], "on_the_method": {"known_error": "This sort of defect wasn't checked systematically, but donors' levels deeper than 0.1 eV were 0.4 eV from measured ones on average, and anion vacancies' 0.6 eV; formation energies were 0.5 eV off for Schottky and Frenkel pairs, nearly all in halides, and a like calculation of neutral oxygen vacancies was 0.8 eV off."}}, "run_times": {"this_property": ["Our DFT code, r²SCAN single point (11 atoms, 80 k-points): 26 s on 4 vCPUs (Intel Xeon).", "Our DFT code, HSE06 single point with band energies (11 atoms, 45 k-points, bands at 3 k-points): 55 s on 16 vCPUs (Intel Xeon).", "Our DFT code, r²SCAN single point with band energies (11 atoms, 140 k-points, bands at 4 k-points): 39 s on 4 vCPUs (Intel Xeon).", "Our DFT code, r²SCAN DFPT Γ-point phonons, permittivity and Born charges with their ground state (11 atoms, 80 k-points, further k-points of its own for the field's response): 47 s on 16 vCPUs (Intel Xeon).", "pydefect, finite-size charge corrections, 44 runs: 2 to 4 s each on 4 vCPUs, summing to 99 s.", "Its runs, timed or not, include those on the perfect crystal, and any on an element, but not those behind its hull of competing phases."]}}